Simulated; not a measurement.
{"formula": "Ca3WN3", "space_group": "Cmcm", "property": "relaxed structure and formation energy", "method": {"name": "r²SCAN", "program": "dft", "known_error": "On compounds other than oxides and halides in our tests, it missed measured formation enthalpies by 0.06 eV per atom and volumes by 1.6% on average. Its competing phases and elements may have used any of our builds. Put on one zero, their energies agreed within 0.13 meV per atom in nine of ten, but about one magnetic run in fifty ended in another state."}, "notes": ["A learned potential took the relaxation's first steps, and DFT finished it. No distortion of lower symmetry was looked for, except any that an order of spins or orbitals brings, so the crystal may be unstable against one.", "The values with spin–orbit coupling rest on a further run, with no atom moved and the spins started along c. All the others leave it out.", "The hull is built from a list of measured and predicted phases of these elements, in the same method. Most of those were relaxed by a learned potential and then loosely by DFT, which in a few left the potential's cell as it was.", "In our tests the cohesive energies of 22 transition metals missed by 0.4 eV per atom on average, and a compound carries its elements' errors in proportion.", "The states at the Fermi level are averaged over about 0.1 eV.", "A label such as Ca1 counts that element's sites, in the structure's order.", "The formation energy is relative to fcc Ca, bcc W and N₂ molecules."], "caution": "Some of these results are doubtful; see the notes after them.", "values": {"formation_energy_eV_per_atom": -1.085, "energy_above_hull_meV_per_atom": 22, "cohesive_energy_eV_per_atom": 5.17, "band_gap_eV": 0.0, "states_at_fermi_level_per_eV_per_atom": 0.34, "unenhanced_sommerfeld_coefficient_mJ_per_K2_per_mol_of_atoms": 0.81, "density_g_per_cm3": 4.97, "volume_Å3_per_atom": 16.51, "magnetic_order": "ferromagnetic", "kind_of_order_is_decided_in_this_method": false, "net_moment_μB_per_formula_unit": 0.49, "formation_energy_with_spin_orbit_eV_per_atom": -1.079, "band_gap_with_spin_orbit_eV": 0.0, "states_at_fermi_level_with_spin_orbit_per_eV_per_atom": 0.32, "dimensions_of_bonding": 3, "is_polar": false, "nearest_neighbours_Å": {"W–N": 1.88, "Ca–N": 2.44}, "neighbours": {"Ca1": "5 N (1 at 2.46, 2 at 2.57 and 2 at 2.59 Å) [CaN₅ square pyramid]", "Ca2": "5 N at 2.44 to 2.87 Å", "W": "3 N (1 at 1.88 and 2 at 1.89 Å) [WN₃ trigonal plane]", "N1": "1 W at 1.88 Å and 5 Ca (1 at 2.46, 2 at 2.47 and 2 at 2.59 Å)", "N2": "1 W at 1.89 Å and 5 Ca at 2.44 to 2.87 Å"}, "shortest_distances_of_other_pairs_Å": {"Ca–W": 3.18, "Ca–Ca": 3.38}, "lowest_mixture_of_other_formulas": [{"formula": "Ca3WN4", "space_group": "Pmn2_1", "share_of_atoms": 0.686, "formation_energy_eV_per_atom": -1.278, "structure_is_from": "OQMD"}, {"formula": "Ca2N", "space_group": "R-3m", "share_of_atoms": 0.257, "formation_energy_eV_per_atom": -0.897, "structure_is_from": "the Materials Project"}, {"formula": "W", "share_of_atoms": 0.057}], "energy_above_that_mixture_meV_per_atom": 22}, "structure": {"cell": {"a": 8.582, "b": 10.424, "c": 5.167}, "sites": [["Ca", "4c", 0, 0.11, 0.25], ["Ca", "8g", 0.2132, 0.3873, 0.25], ["W", "4c", 0, 0.694, 0.25], ["N", "4c", 0, 0.8741, 0.25], ["N", "8g", 0.2011, 0.6209, 0.25]], "relaxed_in": "r²SCAN", "before_relaxation": {"source": "a guess, made by putting other elements into another crystal's structure, and relaxing or resizing it with learned potentials", "space_group": "Cmcm", "cell": {"a": 8.729, "b": 10.241, "c": 5.071}, "sites": [["Ca", "4c", 0, 0.1105, 0.25], ["Ca", "8g", 0.2172, 0.3836, 0.25], ["W", "4c", 0, 0.6868, 0.25], ["N", "4c", 0, 0.8709, 0.25], ["N", "8g", 0.2054, 0.6245, 0.25]]}}, "notes_on_the_results": {"notes": ["Through its 5 N, Ca1 shares edges with 8 Ca, and corners with 4 Ca (Ca–N–Ca 78 to 173°) and 5 W. Through its 5 N, Ca2 shares edges with 7 Ca and 1 W, and corners with 6 Ca (Ca–N–Ca 78 to 174°) and 3 W. Through its 3 N, W shares edges with 2 Ca, and corners with 11 Ca.", "Learned potentials relaxed some other structures of this formula and put them higher, and DFT didn't calculate them, so one may still be lower. The nearest is in space group P6_3/m, and is estimated to lie about 50 meV per atom higher.", "The relaxed crystal is itself among the listed phases, one built by analogy with a form of Ca₃CrN₃.", "The magnetic order is undecided, since a rougher run with opposed spins, which are slight within the atomic spheres, ended near or below parallel spins and wasn't followed up. DFT often gives a metal weak moments that the real one lacks, so this one's may not be real."]}, "run_times": {"relaxation_and_ground_state": ["The learned potential PET-MAD, first guess at the structure, which DFT may not use (14 atoms): 13 s on 4 vCPUs (AMD EPYC).", "r²SCAN single point, 7 runs (14 atoms): from 11 s (128 k-points, light settings) to 32 s (128 k-points, spin-polarised, light settings) on 4 vCPUs (AMD EPYC), summing to 2.5 min.", "r²SCAN single point, 5 runs: from 10 s (14 atoms, 384 k-points) to 43 s (28 atoms, 64 k-points, spin-polarised, light settings) on 16 vCPUs (AMD EPYC), summing to 1.7 min.", "r²SCAN relaxation, 2 runs (14 atoms, 180 k-points): 11 s (5 steps) and 31 s (spin-polarised, 9 steps) on 16 vCPUs (AMD EPYC).", "r²SCAN single point with band energies (14 atoms, 360 k-points, bands at 180 k-points, spin-polarised): 21 s on 16 vCPUs (AMD EPYC).", "r²SCAN single point with density of states (14 atoms, 90 k-points, 720-point k-mesh for the density of states, spin-polarised): 23 s on 16 vCPUs (AMD EPYC).", "r²SCAN+SOC single point with density of states (14 atoms, 90 k-points, 720-point k-mesh for the density of states): 47 s on 16 vCPUs (AMD EPYC).", "Together these used 74 vCPU-minutes."]}}